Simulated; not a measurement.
{"formula": "PmPaSe4", "space_group": "C2/m", "property": "band gap", "method": {"name": "HSE06, without phonons or spin–orbit coupling, but for the values that name the coupling", "program": "our DFT code", "known_error": "In our three tests on gaps that end in an empty f level, HSE06 without spin–orbit coupling lay 0 to 1.1 eV above the measured optical gap."}, "notes": ["Real 4f levels can lie within the gap, and absorb light below it.", "Coordinates of k are in the reciprocal axes of the conventional cell.", "The remaining notes are on the crystal's structure and ground state.", "Few compounds of Pa have been made, so a missing competing phase is likelier than usual.", "Pm is calculated as trivalent, with its 4f electrons held in the core, so their moment and levels are left out. Its PAW file is pslibrary's, regenerated with an added f projector that was set by agreement with VASP.", "The ground state's values with spin–orbit coupling are our DFT code's without it, plus the changes that VASP finds in r²SCAN, since our DFT code can't add it with our PAW files that hold 4f electrons in the core."], "caution": "The crystal's structure or ground state is in some doubt; see the notes after the results.", "values": {"band_gap_eV": 1.82, "gap_type": "indirect", "valence_top_at": "zone-boundary point k = (0, 0, 0.5)", "conduction_bottom_at": "zone-boundary point k = (0.5, 0.5, 0)", "least_direct_gap_eV": 1.93, "least_direct_gap_at": "zone-boundary point k = (0, 0, 0.5)", "band_gap_with_spin_orbit_eV": 1.58, "least_direct_gap_with_spin_orbit_eV": 1.74}, "structure": {"cell": {"a": 14.178, "b": 4.212, "c": 7.23, "beta": 120.16}, "sites": [["Pm", "2a", 0, 0, 0], ["Pa", "2d", 0, 0.5, 0.5], ["Se", "4i", 0.1238, 0, 0.4726], ["Se", "4i", 0.377, 0, 0.0641]], "relaxed_in": "r²SCAN+rVV10", "starting_structure": "a calculated one from the Alexandria database"}, "ground_state": {"method": "r²SCAN+rVV10", "program": "our DFT code", "energy_above_hull_meV_per_atom": 53, "band_gap_eV": 1.16, "band_gap_with_spin_orbit_eV": 0.92, "magnetic_order_without_4f_moments": "none"}, "notes_on_the_results": {"notes": ["The gap with spin–orbit coupling is HSE06's, less the 0.24 eV that the coupling takes from the gap in VASP's r²SCAN on this structure. That is only an estimate, and may be too wide, since VASP's band edges weren't searched for. The least direct gap with it is estimated in the same way. The coupling can't be added in our DFT code, since our PAW files with 4f electrons in the core are only scalar-relativistic.", "The remaining notes are on the crystal's structure and ground state.", "The ground state's band edges weren't searched for again with spin–orbit coupling, so its gap with that may be too wide."]}, "run_times": {"this_property": ["Our DFT code, HSE06 single point with band energies (6 atoms, 108 k-points, bands at 6 k-points): 3.4 min on 16 vCPUs (Intel Xeon)."]}}